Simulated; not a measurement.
{"formula": "PdGeS", "space_group": "Pca2_1", "property": "band gap under pressure", "method": {"name": "r²SCAN, from cells of slightly less and more volume with the shape and atoms relaxed, at 0 K", "program": "dft", "known_error": "In our tests of r²SCAN on nine mostly stiff crystals without moments, the gap's dE/d ln V was on average 1.0 eV from the measured one and its dE/dP 7 meV per GPa, though a soft crystal's error per GPa can be many times that."}, "caution": "The crystal's structure or ground state is in some doubt; see the notes after the results.", "values": {"gap_slope_with_pressure_meV_per_GPa": 25.0, "gap_slope_with_log_volume_eV": -2.95, "least_direct_gap_slope_with_log_volume_eV": -4.05, "hydrostatic_bulk_modulus_GPa": 118}, "structure": {"cell": {"a": 5.909, "b": 5.969, "c": 5.872}, "sites": [["Pd", "4a", 0.0041, 0.2496, 0], ["Ge", "4a", 0.1089, 0.367, 0.3905], ["S", "4a", 0.1153, 0.8616, 0.1113]], "relaxed_in": "r²SCAN", "starting_structure": "a calculated one, made by putting other elements into a structure from the Materials Project or the Crystallography Open Database and relaxing it with the learned potential PET-OMat"}, "ground_state": {"method": "r²SCAN", "program": "dft", "energy_above_hull_meV_per_atom": 0, "band_gap_eV": 0.27, "magnetic_order": "none"}, "notes_on_the_results": {"notes": ["With 1% less and more volume (steps of 0.01 in ln V), and the shape and atoms relaxed, the pressure changes by +1.22 and −1.15 GPa, which is a bulk modulus of 118 GPa. Each 1% of volume changes a by 0.32%, b by 0.35% and c by 0.33%.", "The r²SCAN gap changes by +30 meV when squeezed and by −29 meV when stretched, so dE/d ln V is −2.95 eV and dE/dP is 25.0 meV per GPa.", "The least direct gap changes by +41 meV when squeezed and by −40 meV when stretched, so its dE/d ln V is −4.05 eV and its dE/dP is 34.3 meV per GPa.", "The remaining notes are on the crystal's structure and ground state.", "In r²SCAN, a gap as narrow as this crystal's is often half the real one, or less."]}, "run_times": {"this_property": ["r²SCAN relaxation in a fixed cell, 6 runs (12 atoms, 200 k-points): from 15 s (1 step) to 22 s (3 steps) on 16 vCPUs (AMD EPYC), summing to 1.9 min.", "r²SCAN single point with band energies, 3 runs (12 atoms, 108 k-points, bands at 146 k-points): 20 s each on 16 vCPUs (AMD EPYC), summing to 60 s.", "Together these used 47 vCPU-minutes."]}}